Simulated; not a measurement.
{"formula": "Ba2(BO3)Cl", "space_group": "P-3m1", "property": "refractive index and optical absorption", "method": {"name": "r²SCAN by independent particles, moved to HSE06's gap, without excitons, local fields, phonons or spin–orbit coupling", "program": "dft", "known_error": "In our tests on 54 crystals with direct gaps over 1.2 eV, it missed the refractive index measured below the gap by 3% on average, while Abbe numbers were about a quarter too high, and absorption near the edge was often only half the measured."}, "notes": ["The remaining notes are on the crystal's structure and ground state.", "The gap in r²SCAN is typically 20 to 30% too narrow, by our tests."], "structure": {"cell": {"a": 5.496, "c": 10.723}, "sites": [["Ba", "2d", "1/3", "2/3", 0.0764], ["Ba", "2d", "1/3", "2/3", 0.6907], ["B", "2c", 0, 0, 0.1374], ["O", "6i", 0.1455, 0.8545, 0.8629], ["Cl", "2d", "1/3", "2/3", 0.3854]], "relaxed_in": "r²SCAN", "starting_structure": "a guess, made by putting other elements into another crystal's structure, and relaxing or resizing it with learned potentials"}, "values": {"refractive_index_at_long_wavelengths": 1.72, "electronic_permittivity": 2.94, "refractive_index_at_589_nm": 1.74, "refractive_index_at_589_nm_by_polarisation": {"across c": 1.75, "along c": 1.71}, "birefringence_at_long_wavelengths": 0.031, "birefringence_at_589_nm": 0.034, "abbe_number": 50, "onset_of_direct_absorption_at_1_per_μm_eV": 5.72, "onset_above_band_gap_eV": 0.89, "onset_of_direct_absorption_at_10_per_μm_eV": 7.06, "direct_absorption_at_589_nm_per_μm": 0, "efficiency_of_an_ideal_solar_cell_0.5_μm_thick_by_direct_absorption_percent": 0.0}, "ground_state": {"method": "r²SCAN", "program": "dft", "energy_above_hull_meV_per_atom": 0, "magnetic_order": "none"}, "notes_on_the_results": {"notes": ["Every transition is moved up by 0.94 eV, which makes the least direct gap 4.83 eV, as in HSE06. That is also its band gap.", "The transition across r²SCAN's least direct gap, at Γ, is forbidden or nearly so: its Kane energy 2|p|²/m is under 0.01 eV. The first transition at that point whose mean Kane energy is 1 eV or more lies 1.99 eV higher.", "Direct absorption that is under 1 per μm, but can still matter in a thick piece, begins at the least direct gap of 4.83 eV.", "The polarisations' onsets lie close together: their spread, from where one reaches 1 per μm to where all do, is 0.03 eV.", "Up to 12 eV, the mean ε₂, smoothed by 0.1 eV, has peaks of 2.7 at 8.2 eV, 5.1 at 9.7 eV and 4.1 at 10.5 eV.", "The onsets share the error of HSE06's gap. In our tests on crystals other than halides to which it gave 4 to 6 eV, HSE06 missed 14 measured band gaps by 0.4 eV on average, nearly always too narrow, and 28 edges of absorption by as much, either way."]}, "run_times": {"this_property": ["HSE06 single point with band energies (14 atoms, 36 k-points, bands at 2 k-points): 20 s on 16 vCPUs (AMD EPYC).", "r²SCAN single point with independent-particle optics (14 atoms, 75 k-points, 123 bands, k·p interpolation between the k-points): 25 s on 4 vCPUs (AMD EPYC).", "r²SCAN single point with independent-particle optics (14 atoms, 75 k-points, 1 k-point for the optics, 49 empty bands): 10 s on 4 vCPUs (AMD EPYC).", "Together these used 7.7 vCPU-minutes."]}}